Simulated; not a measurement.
{"formula": "CaHfV2O8", "space_group": "I-4m2", "property": "lattice thermal conductivity", "of": {"temperature_K": 600}, "method": {"name": "the phonons' Boltzmann equation with three-phonon, four-phonon and isotope scattering, and wave-like tunnelling between branches, on forces from r²SCAN", "program": "The DFT code, phono3py 4.13 and FourPhonon 1.3, with our own scripts for the force constants", "known_error": "In our test of r²SCAN near 300 K on 7 crystals with such strongly damped phonons, it was typically a factor of 1.4 from the measured value, and mostly too low."}, "notes": ["The crystal is taken as perfectly ordered, and any mixing of its elements on one kind of site, as in a solid solution, would usually lower the conductivity, and greatly if their masses differ widely.", "The conductivity is a mean over directions, for the perfect lattice as it is at 0 K, whether or not that survives to this temperature.", "The force constants were fitted to the forces in 118 randomly displaced supercells, with Born charges found by perturbation theory with r²SCAN.", "The strongest bonds set the cubic forces' share, which says little of a loosely held atom.", "The carriers' medians are weighted by the heat that each mode carries, and that of the free path needn't be the product of the other two. These medians follow whichever modes still carry the heat, so more scattering can raise them.", "Branches are counted from the lowest at each wavevector.", "The phonons' mesh has 686 wavevectors, and a listed mode's share of the heat is that of all its equivalent wavevectors together. The modes nearest Γ also stand for the longer waves that the mesh misses, so their shares, and those of the lowest frequencies, depend on the mesh.", "Tunnelling between branches is in the conductivity, and is left out of the shares of the heat and of the medians.", "An element's sites are numbered in the order in which the structure lists them.", "Wavevectors q are in the reciprocal axes of the conventional cell.", "The values leave out spin–orbit coupling.", "The remaining notes are on the crystal's structure and ground state.", "In our tests on thirteen oxides of pentavalent V, the gap in r²SCAN was from 13% narrower than the measured one to 30% wider, and more often wider."], "caution": "Some of these results are doubtful; see the notes after them.", "values": {"conductivity_W_per_m_K": 2.7, "conductivity_by_axis_W_per_m_K": {"a": 2.5, "b": 2.5, "c": 3.0}, "isotopically_pure_conductivity_W_per_m_K": 2.7, "conductivity_in_100_nm_grains_W_per_m_K": 2.4, "conductivity_by_axis_within_one_100_nm_grain_W_per_m_K": {"a": 2.2, "b": 2.2, "c": 2.8}, "frequency_below_which_heat_is_carried_in_100_nm_grains_cm-1": {"50%": 79, "90%": 357}, "percent_of_heat_by_the_lowest_three_branches_in_100_nm_grains": 67, "lattice_thermal_diffusivity_mm2_per_s": 0.89, "isochoric_heat_capacity_MJ_per_m3_K": 3.01, "heat_carriers": {"median_free_path_nm": 6.8, "median_speed_km_per_s": 3.0, "median_lifetime_ps": 2.1, "percent_of_heat_capacity_that_carries_half_the_heat": 1.2}, "frequency_below_which_heat_is_carried_cm-1": {"50%": 73, "90%": 326}, "percent_of_heat_by_frequency_cm-1": {"0 to 100": 67, "100 to 200": 14, "200 to 300": 8, "300 to 400": 4, "400 to 500": 0, "500 to 600": 0, "600 to 700": 0, "700 to 800": 0, "800 to 900": 5, "over 900": 1}, "percent_of_heat_by_branch": {"1": 32, "2": 23, "3": 17, "4": 3, "5": 2, "6": 1, "7 to 36": 23}, "modes_that_carry_the_most_heat": [{"branch": 1, "at": "q = (1/7, 0, 0)", "equivalent_wavevectors": 4, "frequency_cm-1": 15, "speed_km_per_s": 2.1, "lifetime_ps": 84, "percent_of_heat": 5.5}, {"branch": 3, "at": "q = (1/7, 0, 1/7)", "equivalent_wavevectors": 8, "frequency_cm-1": 73, "speed_km_per_s": 6.9, "lifetime_ps": 2.6, "percent_of_heat": 3.4}, {"branch": 3, "at": "q = (1/7, 0, 0)", "equivalent_wavevectors": 4, "frequency_cm-1": 49, "speed_km_per_s": 6.8, "lifetime_ps": 4.7, "percent_of_heat": 3.2}, {"branch": 1, "at": "q = (1/7, 0, 1/7)", "equivalent_wavevectors": 8, "frequency_cm-1": 28, "speed_km_per_s": 2.8, "lifetime_ps": 12, "percent_of_heat": 2.6}, {"branch": 2, "at": "q = (1/7, 0, 0)", "equivalent_wavevectors": 4, "frequency_cm-1": 22, "speed_km_per_s": 3.1, "lifetime_ps": 17, "percent_of_heat": 2.5}, {"branch": 2, "at": "q = (1/7, 0, 1/7)", "equivalent_wavevectors": 8, "frequency_cm-1": 46, "speed_km_per_s": 4.5, "lifetime_ps": 4.3, "percent_of_heat": 2.5}, {"branch": 1, "at": "q = (2/7, 1/7, 1/7)", "equivalent_wavevectors": 16, "frequency_cm-1": 55, "speed_km_per_s": 4.1, "lifetime_ps": 3.1, "percent_of_heat": 2.1}, {"branch": 3, "at": "q = (1/7, 1/7, 1/7)", "equivalent_wavevectors": 8, "frequency_cm-1": 79, "speed_km_per_s": 6.2, "lifetime_ps": 2.3, "percent_of_heat": 2.1}], "heat_capacity_weighted_anharmonic_linewidth_percent_of_frequency": 6.4, "cubic_forces_at_classical_thermal_displacements_percent_of_harmonic": 19, "four_phonon_percent_of_heat_carrying_phonons_scattering": 14, "tunnelling_percent_of_conductivity": 30}, "structure": {"cell": {"a": 6.985, "c": 6.128}, "sites": [["Ca", "2a", 0, 0, 0], ["Hf", "2c", 0, 0.5, 0.25], ["V", "2b", 0, 0, 0.5], ["V", "2d", 0, 0.5, 0.75], ["O", "8i", 0.1978, 0, 0.6646], ["O", "8i", 0.3219, 0, 0.06]], "relaxed_in": "r²SCAN", "starting_structure": "a calculated one from the Alexandria database"}, "ground_state": {"method": "r²SCAN", "program": "dft", "energy_above_hull_meV_per_atom": 5, "magnetic_order": "none"}, "notes_on_the_results": {"notes": ["The conductivity would be 14% higher without four-phonon scattering, and unchanged in the relaxation-time approximation.", "Our own correction for the longest sound waves, which phono3py's mesh samples poorly, gives 9% of the conductivity.", "The grains' walls are taken to scatter every phonon. The conductivity in grains includes 0.80 W/(m K) of tunnelling, which was calculated again with the walls' scattering added to the modes' widths. The values by axis within one grain include tunnelling.", "Tunnelling isn't calculated again for the mean values without four-phonon scattering and with one isotope of each element, but is held at 0.80 W/(m K).", "By the fitted force constants, the lowest optical mode at Γ is 90 cm⁻¹, moving the atoms mostly perpendicular to c, with 100% of its kinetic energy on O (61% on O2 and 39% on O1); and the lowest mode of the waves that double the cell, at the zone-boundary point q = (0, 0, 1), is 60 cm⁻¹, moving the atoms mostly perpendicular to c, with 47% of its kinetic energy on Hf, 23% on O (15% on O2) and 22% on V (13% on V2). A mode can be low because its atoms are heavy, so these shares needn't show which atom is held most loosely.", "At 600 K its phonons are strongly damped. Heat then also shifts their frequencies, which is left out, and can change the value by a third or more.", "A separate calculation of its harmonic spectrum, by frozen waves, found no imaginary mode at its own wavevectors."]}, "run_times": {"this_property": ["Drawing of randomly displaced supercells: 2 s on 4 vCPUs (AMD EPYC).", "r²SCAN single point, 62 runs: from 8 s (48 atoms, 4 k-points) to 32 s (48 atoms, 2×2×2 k-mesh) on 4 vCPUs, summing to 19 min.", "r²SCAN single point, 60 runs: from 7 s (60 atoms, 6 k-points) to 17 s (60 atoms, 9 k-points) on 16 vCPUs (AMD EPYC), summing to 11 min.", "r²SCAN DFPT permittivity and Born charges with their ground state (12 atoms, 5×5×5 k-mesh, further k-points of its own for the field's response): 9 s on 16 vCPUs (AMD EPYC).", "phono3py and FourPhonon, phonon Boltzmann transport with three-phonon scattering and randomly sampled four-phonon processes, after a fit of force constants to given forces (12 atoms, 686 three-phonon q-points): 2.8 min on 16 vCPUs (Intel Xeon).", "Together these used 5.0 vCPU-hours."]}}